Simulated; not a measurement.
{"material": "amorphous Ta₂O₅", "nominal_atomic_percent": {"O": 71.43, "Ta": 28.57}, "how_its_cells_were_made": "The learned potential PET-MAD-S 1.6 cooled 6 melts of about 98 atoms (starting temperature 3800 to 4500 K) at 83 to 98 K/ps, with its pressure corrected to DFT's, to 45% of their starting temperature, and then to 300 K in a few ps. VASP, in r²SCAN+rVV10 without spin, then relaxed each glass's atoms and volume at 0 K. Springs kept the hot anions from pairing. So fast a quench leaves more disorder than a real glass has, and the composition may really crystallise or unmix.", "cell": "Number 3 of 6. One cell's values scatter about the glass's.", "atoms_in_the_cell": {"O": 70, "Ta": 28}, "structure": {"method": "A learned potential's quench, last relaxed in r²SCAN+rVV10 by our DFT code.", "cubic_cell_side_angstrom": 11.039, "positions_angstrom": {"O": [[1.77, 0.31, 2.56], [8.92, 4.51, 8.06], [0.69, 9.69, 3.98], [5.57, 9.29, 1.6], [3.14, 9.75, 0.77], [9.36, 1.75, 8.74], [10.3, 4.1, 10.12], [0.37, 3.11, 7.95], [5.24, 8.48, 6.92], [1.18, 0.84, 8.6], [8.35, 4.95, 4.27], [9.85, 6.43, 2.13], [8.19, 8.61, 2.55], [4.4, 8.84, 9.63], [4.97, 5.17, 6.08], [10.0, 10.24, 9.32], [6.21, 4.15, 10.94], [0.03, 4.45, 4.05], [3.3, 9.48, 3.94], [3.36, 6.66, 10.75], [7.13, 3.87, 6.26], [10.03, 8.4, 5.45], [0.88, 5.4, 0.74], [9.44, 3.77, 1.99], [8.85, 10.45, 7.08], [5.51, 6.46, 1.1], [0.05, 5.54, 6.55], [7.44, 7.02, 5.82], [3.44, 1.32, 0.17], [5.53, 8.4, 4.25], [1.51, 9.17, 10.0], [9.97, 1.5, 3.23], [5.39, 10.97, 3.97], [3.64, 4.43, 1.32], [5.06, 0.09, 6.46], [10.13, 10.32, 1.81], [8.47, 5.82, 10.98], [7.89, 8.35, 8.1], [2.76, 9.46, 6.31], [7.23, 1.48, 7.68], [3.68, 0.25, 8.85], [3.79, 3.86, 9.87], [5.41, 2.34, 1.88], [1.17, 2.09, 4.82], [5.73, 1.68, 9.97], [8.12, 11.0, 10.8], [2.8, 5.41, 3.79], [10.37, 6.79, 9.06], [9.61, 2.68, 5.78], [6.11, 6.3, 8.83], [1.5, 3.13, 10.6], [9.83, 8.24, 0.03], [6.45, 10.4, 8.72], [5.03, 2.8, 7.66], [3.48, 7.6, 2.13], [1.57, 5.36, 8.98], [7.58, 9.78, 4.92], [6.46, 7.99, 10.6], [1.47, 7.29, 5.14], [0.89, 0.61, 10.96], [7.36, 0.35, 2.47], [0.84, 8.22, 1.98], [0.44, 0.05, 5.95], [4.84, 2.65, 4.66], [5.68, 5.48, 3.57], [2.92, 1.85, 6.72], [0.39, 8.67, 7.58], [9.86, 1.89, 0.36], [2.37, 4.29, 6.17], [7.6, 2.54, 3.87]], "Ta": [[6.03, 1.68, 3.46], [9.4, 3.45, 3.9], [4.72, 2.75, 0.05], [4.14, 3.48, 6.2], [5.28, 0.93, 8.18], [10.05, 5.05, 0.79], [6.62, 9.51, 3.14], [6.66, 5.9, 10.63], [6.05, 8.25, 8.64], [10.9, 8.65, 9.42], [0.14, 2.13, 9.94], [8.34, 0.07, 8.77], [0.96, 8.98, 5.85], [10.79, 5.14, 8.36], [4.52, 9.59, 5.51], [4.12, 5.81, 2.51], [1.31, 5.39, 5.07], [9.97, 8.28, 1.83], [1.14, 1.7, 6.87], [2.43, 5.02, 10.61], [2.47, 10.95, 10.32], [8.45, 2.94, 7.23], [2.22, 9.42, 2.49], [6.71, 5.46, 5.21], [8.94, 0.57, 1.29], [4.56, 8.18, 0.37], [8.41, 8.77, 6.2], [0.49, 0.64, 3.91]]}}, "density": {"method": "The volume that VASP's r²SCAN+rVV10 gave after the learned potential's quench.", "known_error": "It was 4% from the measured density (root mean square) in 45 oxide glasses and dense films.", "g_per_cm3": 7.64}, "thermal_conductivity": {"method": "Calculated by the harmonic theory of Allen and Feldman, in r²SCAN+rVV10 without spin, by our plane-wave PAW DFT code. That relaxed the cell's atoms again at its volume, to 0.003 eV/Å, and found its force constants by perturbation theory, at 500 eV and Γ. They were interpolated to 4×4×4 wavevectors, with the long-ranged forces of the Born charges. A mode's diffusivity sums its couplings to the others by the heat flux, and we gave that sum's delta function a Gaussian's standard deviation of 1.1 meV, which is four spacings of the lower half of the modes. The modes have Bose–Einstein statistics, and the structure is frozen at every temperature. Anharmonicity, the long free paths of sound waves, any electrons' heat and a film's interfaces are left out.", "known_error": "It usually reads low, and it failed its check on films. For about 55 bulk oxide glasses at room temperature, it gave a median 0.8 of the measured value, and 0.65 to 1.1 for eight in ten. About a quarter of those were measured as diffusivities, which we multiplied by our own heat capacities. For 19 oxide and nitride films the median was 0.8 too, but that range was 0.5 to 1.6, and it predicted the changes between one laboratory's films no better than assuming none. In–Zn and In–Ga–Zn oxides read 0.45 to 0.75, and no oxide of Hf or Zr could be checked. Other temperatures are nearly unchecked, and the cold values can be much lower still, as Si₃N₄'s was at 100 K.", "at_300_k_w_per_m_k": 0.704, "along_x_y_and_z_at_300_k_w_per_m_k": [0.731, 0.646, 0.736], "by_temperature_w_per_m_k": {"100 K": 0.376, "150 K": 0.502, "200 K": 0.591, "250 K": 0.656, "300 K": 0.704, "400 K": 0.768, "500 K": 0.806, "600 K": 0.83}}, "dielectric_response": {"method": "Perturbation theory in r²SCAN+rVV10 by our DFT code, on a shifted 2×2×2 mesh, with the ions' part from the harmonic modes at Γ. One soft mode can dominate that part in a cell.", "known_error": "These weren't themselves checked against measurements. In 356 oxide cells both constants were a median 2% above those of a method in VASP, whose static constant erred by about 25% against measured oxides. That one was 1.6 to 1.8 times too high for five of nine films with much La or Zr, and only 0.4 to 0.6 of the four highest measured constants, those of Nb₂O₅, SrTa₂O₆, LaLuO₃ and a bismuth borate.", "electronic_dielectric_constant": 4.4, "static_dielectric_constant": 20.0, "mean_born_charges_e": {"O": -2.54, "Ta": 6.35}}, "run_times": ["r²SCAN+rVV10 relaxation, perturbation theory with a field and Allen–Feldman sums in our DFT code (98 atoms): 608 s on 16 vCPUs (AMD EPYC)."]}